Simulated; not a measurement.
{"formula": "Ca4InSnN2", "space_group": "Amm2", "property": "electric field gradients and quadrupole couplings", "method": {"name": "r²SCAN", "program": "dft", "known_error": "In our tests on 74 crystals, 83 quadrupole couplings of various elements lay typically 10% from the measured ones, and within 25% four times in five, though small ones can be far off."}, "notes": ["The gradients are for atoms at rest. Vzz is the tensor's principal value of largest size. A coupling is the size of eQVzz/h, for the isotope's tabulated quadrupole moment Q (Stone, IAEA, INDC(NDS)-0833, 2021). A site's number counts its element's sites in the structure's order.", "Spin–orbit coupling is left out, which can move the gradients at and beside In and Sn. In our tests it moved some heavy elements' by next to nothing, and Bi's in Bi₂Se₃ by over half."], "caution": "Some of these results are doubtful; see the notes after them.", "structure": {"cell": {"a": 4.929, "b": 3.512, "c": 20.083}, "sites": [["Ca", "2a", 0, 0, 0], ["Ca", "2a", 0, 0, 0.161], ["Ca", "2b", 0.5, 0, 0.4016], ["Ca", "2b", 0.5, 0, 0.5625], ["In", "2a", 0, 0, 0.8234], ["Sn", "2b", 0.5, 0, 0.7413], ["N", "2a", 0, 0, 0.5822], ["N", "2b", 0.5, 0, 0.98]], "relaxed_in": "r²SCAN", "starting_structure": "a calculated one from the Open Quantum Materials Database"}, "values": {"sites": {"Ca1": {"Vzz_1e21_V_per_m2": -3.96, "asymmetry": 0.18, "isotope": "43Ca", "quadrupole_coupling_size_MHz": 3.9, "highest_NQR_line_MHz": 0.834}, "Ca2": {"Vzz_1e21_V_per_m2": 4.91, "asymmetry": 0.6, "isotope": "43Ca", "quadrupole_coupling_size_MHz": 4.84, "highest_NQR_line_MHz": 0.998}, "Ca3": {"Vzz_1e21_V_per_m2": 4.77, "asymmetry": 0.55, "isotope": "43Ca", "quadrupole_coupling_size_MHz": 4.71, "highest_NQR_line_MHz": 0.976}, "Ca4": {"Vzz_1e21_V_per_m2": -4.26, "asymmetry": 0.19, "isotope": "43Ca", "quadrupole_coupling_size_MHz": 4.21, "highest_NQR_line_MHz": 0.898}, "In": {"Vzz_1e21_V_per_m2": 8.74, "asymmetry": 0.28, "Vzz_axis": "along b", "isotope": "115In", "quadrupole_coupling_size_MHz": 163, "highest_NQR_line_MHz": 27.0}, "Sn": {"Vzz_1e21_V_per_m2": 17.3, "asymmetry": 0.12}, "N1": {"Vzz_1e21_V_per_m2": -1.2, "asymmetry": 0.75, "isotope": "14N", "quadrupole_coupling_size_MHz": 0.595, "highest_NQR_line_MHz": 0.558}, "N2": {"Vzz_1e21_V_per_m2": -1.44, "asymmetry": 0.52, "isotope": "14N", "quadrupole_coupling_size_MHz": 0.709, "highest_NQR_line_MHz": 0.624}}}, "ground_state": {"method": "r²SCAN", "program": "dft", "energy_above_hull_meV_per_atom": 11, "magnetic_order": "none"}, "notes_on_the_results": {"notes": ["At In, a coarser mesh of k-points changes the gradient by 10%.", "By Löwdin's projections, In's p orbital along the axis of Vzz holds 0.67 electrons, and the two across it 0.75 each on average. These counts move charge from anions to cations, so they compare only between sites with like neighbours, and to about 0.03 electron. In our tests an imbalance of under 0.2 electron followed the gradient poorly.", "At Ca1, Ca2, Ca3, Ca4, Sn, N1 and N2, a coarser mesh of k-points may change the gradient by up to a quarter, or by 0.04 × 10²¹ V/m² where it is small."]}, "run_times": {"this_property": ["r²SCAN single point with electric field gradients, 2 runs (8 atoms): 18 s (1,188 k-points) and 30 s (2,340 k-points) on 16 vCPUs (AMD EPYC).", "r²SCAN single point (8 atoms, 560 k-points): 35 s on 4 vCPUs (AMD EPYC).", "Together these used 15 vCPU-minutes."]}}